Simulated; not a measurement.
{"formula": "AlN", "space_group": "P6_3mc", "property": "an insulator's quasiparticle gap, as photoemission measures it", "method": {"name": "a repeat of G₀W₀, starting from the crystal as relaxed in r²SCAN", "program": "VASP 6.6.1", "settings": {"start": "r²SCAN"}, "as_run": ["G₀W₀ was repeated only on a coarser k-mesh and with the smaller bases, with no estimate of the repeat's own error. The corrections for finer meshes and for the largest basis are our DFT code's in both results, and are unchecked."], "by_quantity": ["band gap, least direct gap: G₀W₀ from r²SCAN"], "the_first_calculation_in_general": "One step of many-body perturbation theory corrects a starting functional's band edges for screened exchange and correlation. Excitons, phonons and spin–orbit coupling, which usually lower absorption edges, are left out. Started from r²SCAN it averaged 0.1 eV above 24 simple solids' measured gaps, and started from HSE06 0.3, scattering by 0.2. From r²SCAN, shallow filled d levels left gaps too narrow, by 1.4 eV in CuCl and 0.5 in ZnO, probably partly because our basis is incomplete. Our DFT code calculates the quasiparticle levels. Our own scripts extrapolate them in plane waves and k-points, interpolate the corrections onto the crystal's denser bands, and for heavy atoms may estimate spin–orbit coupling from its effect in r²SCAN."}, "notes": ["VASP repeated G₀W₀ from r²SCAN on the ground state's structure, with its own PAW files, on 75 k-points. VASP also repeated the runs that extrapolate the basis, up to a cutoff of 400 eV in the screening, on a coarse mesh. The corrections for finer meshes and higher cutoffs are our DFT code's."], "caution": "Some of these results are doubtful; see the notes after them.", "structure": {"cell": {"a": 3.107, "c": 4.978}, "sites": [["Al", "2b", "1/3", "2/3", 0], ["N", "2b", "1/3", "2/3", 0.3816]], "relaxed_in": "r²SCAN", "starting_structure": "a measured one from the Crystallography Open Database"}, "values": {"band_gap_by_G₀W₀_from_r²SCAN_in_eV": 6.4, "least_direct_gap_by_G₀W₀_from_r²SCAN_in_eV": 6.4, "excess_of_the_least_direct_gap_over_the_band_gap_by_G₀W₀_from_r²SCAN_in_eV": 0}, "notes_on_the_results": {"notes": ["Band gap by G₀W₀: 6.40 eV with VASP's runs in place of those of our DFT code, against 6.36 from our DFT code alone.", "G₀W₀ was repeated only on a coarser k-mesh and with the smaller bases, with no estimate of the repeat's own error. The corrections for finer meshes and for the largest basis are our DFT code's in both results, and are unchecked."]}, "run_times": {"this_calculation": ["VASP, G₀W₀@r²SCAN quasiparticle energies with their ground state, 4 runs (4 atoms): from 19 s (18 k-points, 96 bands, 100 eV screening cutoff) to 2.7 min (18 k-points, 768 bands, 400 eV screening cutoff) on 16 vCPUs, summing to 4.7 min."]}}